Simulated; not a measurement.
{"material": "amorphous Hf₀.₉Y₀.₁O₁.₁₉N₀.₅₁ on 4H-SiC", "family": "amorphous insulators on GaN and silicon carbide", "design": {"channel": "4H-SiC", "host": "Hf", "guest": "Y", "share": 0.1, "nitrogen": 0.3}, "what": "one cell of amorphous Hf₀.₉Y₀.₁O₁.₁₉N₀.₅₁", "formula": "Hf35Y4N20O46", "method": "Quenched from the melt with the learned potential PET-MAD, which also gave the vibrations, and relaxed with its cell in r²SCAN (our DFT code). The gap with vibrations is from one snapshot, so its difference from the gap at rest is noisy. A gap is at Γ. It passes over one filled level for every 20 anions, and up to as many empty ones that are spread over fewer than ten atoms. The optical permittivity is from r²SCAN in VASP.", "check_against_measurements": {"summary": "Barriers for holes were compared with 18 photoemission values from three groups, mostly of simple oxides on GaN. A change of insulator within one group's values was 0.63 eV off, against 1.03 eV for predicting no change, but among the metal oxides alone it was hardly better than predicting no change. Barriers for electrons failed the same check (1.6 eV off, no better than no change), and oxynitrides, the interface's own dipole and the other properties are unchecked.", "properties": {"barrier for holes": {"bar": "missed, with an error in a change of 0.63 eV, where 0.5 was allowed and predicting no change gives 1.03", "least_change_taken_as_resolved": "0.65 eV"}}, "failed": {"barrier for electrons": "an error in a change of 1.63 eV, against a bar of 0.50 and 1.60 for predicting no change"}}, "known_limit": "Against 12 measured cases on GaN and SiC, ten of this method's conduction edges were within about 0.8 eV, as often high as low. MgO's was about 3 eV too low, and that of an oxide of Al and Ti 1.5 eV too high. So a change in the barrier for electrons between insulators was no better than predicting none.", "caveats": ["By our own rule, a cell is partly crystallised if its cations' strongest Bragg peak is over half a perfect crystal's. Glassy ones have 0.15 to 0.4 of it, and some lie between.", "The hybrid's gaps of these glasses can miss those of real films by about 2 eV either way. Silica's is 9.9 eV against a measured 8.9 (Afanas'ev and Stesmans, 2000), and MgO's barriers on GaN are 2.3 eV for holes and 0.1 for electrons, against a measured 1.2 and 2.8 (Supardan and colleagues, 2019)."], "quench_ps": 14.1, "partly_crystallised": false, "density_g_cm3": 8.902, "optical_permittivity_zz": 4.989, "gap_ev": {"r2scan": 3.319, "hse06": 4.109, "dielectric_dependent_pbe0": 4.466, "dielectric_dependent_pbe0_with_vibrations": 4.323}, "cations": {"Hf": {"anions_around": 6.057, "median_bond_angstrom": 2.124}, "Y": {"anions_around": 6.25, "median_bond_angstrom": 2.309}}, "largest_force_left_ev_angstrom": 0.017, "structure_from_learned_potential": {"lattice_angstrom": [[11.227, 0.0, 0.0], [0.0, 11.227, 0.0], [0.0, 0.0, 11.227]], "sites_fractional": [["Hf", 0.3505, 0.766, 0.7158], ["O", 0.1606, 0.9143, 0.3949], ["O", 0.2018, 0.5853, 0.8464], ["Hf", 0.3773, 0.1118, 0.2314], ["Y", 0.3901, 0.5809, 0.4462], ["O", 0.2001, 0.3717, 0.6498], ["N", 0.8829, 0.2995, 0.5754], ["Y", 0.0255, 0.256, 0.7135], ["N", 0.2983, 0.1243, 0.4352], ["O", 0.2835, 0.7357, 0.3694], ["O", 0.7978, 0.3658, 0.1219], ["O", 0.0321, 0.5142, 0.5154], ["N", 0.8769, 0.2654, 0.8548], ["N", 0.5572, 0.3268, 0.0819], ["Hf", 0.2306, 0.1805, 0.0286], ["Hf", 0.2292, 0.8672, 0.2181], ["Hf", 0.6379, 0.4987, 0.1004], ["O", 0.1182, 0.7219, 0.2003], ["Hf", 0.8715, 0.6393, 0.8694], ["Hf", 0.5354, 0.0413, 0.7039], ["N", 0.397, 0.1755, 0.6713], ["Hf", 0.7445, 0.2488, 0.7341], ["Hf", 0.462, 0.1954, 0.4872], ["Y", 0.8316, 0.9116, 0.7391], ["O", 0.5177, 0.686, 0.748], ["O", 0.9601, 0.0218, 0.3621], ["O", 0.9797, 0.6462, 0.7212], ["Hf", 0.9335, 0.3873, 0.4281], ["N", 0.2996, 0.2904, 0.1579], ["N", 0.5013, 0.0042, 0.5164], ["N", 0.398, 0.0928, 0.0341], ["O", 0.8894, 0.0156, 0.9201], ["Hf", 0.238, 0.0873, 0.6319], ["Hf", 0.903, 0.6642, 0.5568], ["N", 0.2025, 0.0555, 0.1993], ["Hf", 0.3453, 0.3331, 0.7398], ["O", 0.2318, 0.5075, 0.3479], ["N", 0.6732, 0.7922, 0.406], ["N", 0.0373, 0.3595, 0.0785], ["Hf", 0.1256, 0.1042, 0.3621], ["Hf", 0.7763, 0.9342, 0.0341], ["O", 0.7754, 0.5942, 0.19], ["Hf", 0.6844, 0.6187, 0.3427], ["Hf", 0.1166, 0.4483, 0.9351], ["Hf", 0.8713, 0.1241, 0.496], ["Hf", 0.3426, 0.8965, 0.4566], ["O", 0.4405, 0.9247, 0.7878], ["Hf", 0.6896, 0.2566, 0.2452], ["N", 0.2556, 0.9096, 0.6244], ["N", 0.264, 0.3213, 0.9073], ["Hf", 0.5751, 0.1534, 0.0002], ["Hf", 0.1106, 0.6478, 0.3618], ["Hf", 0.5826, 0.9697, 0.365], ["Hf", 0.5944, 0.5429, 0.8257], ["O", 0.4604, 0.3815, 0.5146], ["O", 0.5458, 0.5842, 0.2432], ["O", 0.7574, 0.6749, 0.6814], ["O", 0.12, 0.8719, 0.0249], ["O", 0.6563, 0.402, 0.3377], ["N", 0.0657, 0.097, 0.5593], ["O", 0.164, 0.1067, 0.8028], ["O", 0.8108, 0.7994, 0.9145], ["O", 0.0079, 0.5033, 0.2765], ["N", 0.0042, 0.6033, 0.9913], ["O", 0.242, 0.5172, 0.0724], ["N", 0.614, 0.1573, 0.8271], ["O", 0.6358, 0.2287, 0.5649], ["O", 0.7446, 0.0247, 0.4139], ["Hf", 0.1879, 0.699, 0.005], ["N", 0.5465, 0.154, 0.311], ["O", 0.4416, 0.7682, 0.5427], ["Y", 0.4229, 0.8958, 0.9815], ["O", 0.0806, 0.2851, 0.3474], ["O", 0.8377, 0.2426, 0.3471], ["O", 0.2805, 0.7924, 0.8756], ["O", 0.3267, 0.7745, 0.0992], ["O", 0.9289, 0.7084, 0.373], ["O", 0.8021, 0.5224, 0.4653], ["O", 0.0964, 0.716, 0.5395], ["O", 0.0313, 0.4361, 0.7831], ["O", 0.8183, 0.0923, 0.6675], ["O", 0.0568, 0.1285, 0.015], ["O", 0.5835, 0.5828, 0.503], ["Hf", 0.0684, 0.8947, 0.5677], ["Hf", 0.1321, 0.5491, 0.6714], ["O", 0.7467, 0.1342, 0.0907], ["N", 0.8903, 0.8543, 0.5534], ["O", 0.6058, 0.9596, 0.0101], ["N", 0.7375, 0.5411, 0.9406], ["Hf", 0.1652, 0.3939, 0.2243], ["O", 0.6722, 0.4246, 0.705], ["Hf", 0.0664, 0.9832, 0.9008], ["Hf", 0.3918, 0.4102, 0.0197], ["Hf", 0.9188, 0.5066, 0.1231], ["Hf", 0.6188, 0.7551, 0.5889], ["N", 0.4103, 0.9345, 0.2815], ["O", 0.298, 0.6088, 0.6271], ["O", 0.4669, 0.4174, 0.8341], ["O", 0.0307, 0.8988, 0.749], ["Hf", 0.8485, 0.8733, 0.3656], ["O", 0.8083, 0.8792, 0.1912], ["O", 0.5026, 0.5587, 0.9969], ["Hf", 0.6448, 0.4084, 0.5247], ["Hf", 0.9035, 0.2287, 0.0212], ["O", 0.65, 0.9026, 0.6818]]}, "structure_after_r2scan": {"lattice_angstrom": [[11.329, 0.153, 0.394], [0.153, 11.219, 0.068], [0.394, 0.068, 11.198]], "sites_fractional": [["Hf", 0.3305, 0.7153, 0.722], ["O", 0.1652, 0.9172, 0.413], ["O", 0.1929, 0.6135, 0.8138], ["Hf", 0.3683, 0.1267, 0.2164], ["Y", 0.4065, 0.577, 0.4265], ["O", 0.1944, 0.3688, 0.6313], ["N", 0.8971, 0.2779, 0.5854], ["Y", 0.054, 0.2473, 0.7039], ["N", 0.2877, 0.2234, 0.3745], ["O", 0.285, 0.7298, 0.3727], ["O", 0.8086, 0.3524, 0.1233], ["O", 0.0192, 0.5101, 0.519], ["N", 0.8946, 0.2482, 0.8501], ["N", 0.5682, 0.3264, 0.0828], ["Hf", 0.2157, 0.1957, 0.0128], ["Hf", 0.2447, 0.8753, 0.2374], ["Hf", 0.6456, 0.4999, 0.0933], ["O", 0.1328, 0.7285, 0.204], ["Hf", 0.8855, 0.6383, 0.895], ["Hf", 0.5602, 0.0781, 0.6855], ["N", 0.3951, 0.1933, 0.6584], ["Hf", 0.7635, 0.2593, 0.7434], ["Hf", 0.435, 0.2101, 0.4716], ["Y", 0.8107, 0.9088, 0.746], ["O", 0.5086, 0.6852, 0.7509], ["O", 0.9589, 0.0306, 0.4328], ["O", 0.962, 0.6445, 0.7282], ["Hf", 0.9327, 0.3812, 0.4375], ["N", 0.299, 0.3035, 0.1338], ["N", 0.4621, 0.0104, 0.5176], ["N", 0.3995, 0.1063, 0.0266], ["O", 0.8746, 0.023, 0.9387], ["Hf", 0.2857, 0.0463, 0.6934], ["Hf", 0.8938, 0.6595, 0.5647], ["N", 0.2031, 0.0551, 0.215], ["Hf", 0.3521, 0.3641, 0.7042], ["O", 0.2457, 0.5036, 0.3545], ["N", 0.6769, 0.7952, 0.4127], ["N", 0.0494, 0.3391, 0.0544], ["Hf", 0.1336, 0.1065, 0.3946], ["Hf", 0.7743, 0.9307, 0.0528], ["O", 0.7871, 0.5777, 0.184], ["Hf", 0.6918, 0.6235, 0.3367], ["Hf", 0.1295, 0.4549, 0.93], ["Hf", 0.8165, 0.1366, 0.4931], ["Hf", 0.3367, 0.8735, 0.4761], ["O", 0.4329, 0.9863, 0.7813], ["Hf", 0.671, 0.26, 0.2344], ["N", 0.2454, 0.8664, 0.6451], ["N", 0.2707, 0.3281, 0.8847], ["Hf", 0.5775, 0.1533, 0.999], ["Hf", 0.1134, 0.6421, 0.3609], ["Hf", 0.5622, 0.9771, 0.365], ["Hf", 0.6112, 0.5462, 0.8107], ["O", 0.4595, 0.3857, 0.5212], ["O", 0.5552, 0.6111, 0.2417], ["O", 0.7342, 0.661, 0.6774], ["O", 0.0736, 0.8323, 0.9775], ["O", 0.6255, 0.4106, 0.3235], ["N", 0.1498, 0.0889, 0.5798], ["O", 0.1863, 0.0905, 0.8433], ["O", 0.8083, 0.7999, 0.925], ["O", 0.0342, 0.4853, 0.2825], ["N", 0.0114, 0.5892, 0.0097], ["O", 0.265, 0.5356, 0.0271], ["N", 0.6134, 0.1793, 0.8266], ["O", 0.6293, 0.2157, 0.5454], ["O", 0.7346, 0.0271, 0.3877], ["Hf", 0.1962, 0.7091, 0.0122], ["N", 0.5336, 0.1527, 0.3054], ["O", 0.4358, 0.7458, 0.545], ["Y", 0.4314, 0.9095, 0.9609], ["O", 0.0518, 0.2641, 0.351], ["O", 0.7996, 0.2744, 0.3708], ["O", 0.3073, 0.7873, 0.8809], ["O", 0.32, 0.8083, 0.0902], ["O", 0.9302, 0.7038, 0.3768], ["O", 0.7985, 0.51, 0.4556], ["O", 0.0928, 0.7087, 0.5397], ["O", 0.0409, 0.4352, 0.7861], ["O", 0.769, 0.0874, 0.6653], ["O", 0.0519, 0.1084, 0.0358], ["O", 0.5886, 0.5791, 0.4972], ["Hf", 0.0682, 0.9013, 0.5789], ["Hf", 0.1248, 0.543, 0.6595], ["O", 0.7399, 0.1288, 0.1034], ["N", 0.887, 0.8427, 0.5676], ["O", 0.6079, 0.96, 0.0144], ["N", 0.7455, 0.5341, 0.9288], ["Hf", 0.197, 0.357, 0.2781], ["O", 0.6804, 0.418, 0.6889], ["Hf", 0.0483, 0.9835, 0.9068], ["Hf", 0.3981, 0.4121, 0.9968], ["Hf", 0.9405, 0.478, 0.1375], ["Hf", 0.6072, 0.7529, 0.5928], ["N", 0.4067, 0.9354, 0.2923], ["O", 0.3075, 0.5627, 0.6187], ["O", 0.4683, 0.436, 0.8137], ["O", 0.0008, 0.9545, 0.7418], ["Hf", 0.8456, 0.8731, 0.3816], ["O", 0.834, 0.8784, 0.2019], ["O", 0.5172, 0.5539, 0.9904], ["Hf", 0.6458, 0.4006, 0.5076], ["Hf", 0.9043, 0.2161, 0.0211], ["O", 0.6332, 0.9047, 0.6763]]}, "run_times": ["r²SCAN and HSE06 on the channel's crystal in our DFT code (8 atoms): 8 s on 16 vCPUs (Intel Xeon).", "melt, quench and vibrations of the glass with PET-MAD, 6 runs (105 atoms): 1,625 to 1,738 s each on 4 vCPUs (AMD EPYC).", "r²SCAN relaxation of the glass in our DFT code, 6 runs (105 atoms): 248 to 1,075 s each on 16 vCPUs (AMD EPYC, Intel Xeon).", "levels of the glass in our DFT code, once with HSE06 and twice with dielectric-dependent PBE0, 6 runs (105 atoms): 567 to 941 s each on 16 vCPUs (AMD EPYC).", "melt and quench of the insulator on the channel with PET-MAD, 10 runs (278 atoms): 1,010 to 2,193 s each on 16 vCPUs (AMD EPYC, Intel Xeon).", "r²SCAN relaxation of the stack in our DFT code, 10 runs (374 atoms): 303 to 658 s each on 16 vCPUs (AMD EPYC, Intel Xeon)."]}